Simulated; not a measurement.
{"film": "amorphous Ga–Sn oxide (Ga:Sn = 1:1)", "defect": "one added H", "series": "Added H atoms in amorphous Ga–Sn oxide (Ga:Sn = 1:1), from site to site", "method": "Plane-wave PAW DFT in our DFT code, at the one k-point (¼, ¼, ¼) and at the film's own fixed lattice. r²SCAN found the structures, with the middle of a smooth cutoff at 330 eV in the searches and then at 540 eV. HSE06, DD-PBE0 and HISS are single points at those structures, at 510 eV. DD-PBE0 has 1/ε∞ = 0.279 of exact exchange, by the film's calculated ε∞, and HISS is a double range-separated hybrid. An even number of electrons was relaxed without spin, and then tested for a lower magnetic state in r²SCAN, but in the hybrids only at saddles with a narrow gap. \"HSE06, relaxed\" is no single point, but has each structure converged again in HSE06. At each charge DFT relaxed starting structures about the site, and for a full shell that stayed there a learned potential proposed more. The lowest form at the site was taken, which needn't be the lowest in the cell. Where hops were searched, it then settled, step by step, into any lower minimum that it reaches with its electrons kept, either over less than 0.2 eV or, if that minimum is no hop away, by a way no higher than its lowest hop. Values are for the settled form unless they say otherwise. H was searched throughout one sphere, of radius 3.5 Å about an O, so its forms lie at different places. At +1 it's a hydroxyl. At −1 it was searched as H⁻ on metal, and separately as a hydroxyl beside two electrons that metals trap within 4.2 Å of the H, and a level takes the lower of those in each method unless it says otherwise. That second search mostly began by drawing two metals together as the O between them made way, or by making room for a lone pair on any Sn, Sb or Ge. It had no learned potential, hops or settling, so how fast its form arises is unknown, and charge 0 wasn't started from it. A hop moves an O or H by over 1.5 Å to another site, or changes what an H is bonded to. It keeps any trapped electrons at every minimum and saddle on its way, and in r²SCAN has a barrier back of at least 0.15 eV. Its barrier is r²SCAN's highest saddle over the start, with no zero-point energy or correction for images. Where it has several, those within 0.1 eV of that one were tested too, and some lower ones, as where its prefactor is large. Its rate adds the waiting time over any of them that lengthens the wait by a quarter or more in some method. An untested one may still be the slowest. A rate is along that one way, and counts no time in any minimum but the start. A hop's end may fall further. A single hop may be undone, so these aren't the activation energies of diffusion. Climbing-image nudged elastic bands (NEBs) ran towards the likeliest neighbouring minima. A saddle was sought at each hump, and any that converged was relaxed down both sides, until saddles, or NEBs with no hump, joined the two ends, or a few rounds had run. The lowest hops found are given, with each sort of end in turn. Rates are from harmonic transition-state theory with quantum modes and no thermal expansion, times Skodje and Truhlar's tunnelling factor for a parabolic barrier. A prefactor is one saddle's rate divided by exp(−barrier/kT), so it includes the zero-point energy, which the barrier leaves out. Every method's rate has r²SCAN's prefactor, in which any other mode within 15 cm⁻¹ of zero counts as 15. The modes are the whole cell's, at the lower cutoff. Structures and charges are r²SCAN's. A metal counts as bonded to O and to H within 2.35 and 2.2 Å for Ga and 2.6 and 2.35 Å for Sn. A bond to O is broken or made if it passes that by 0.15 Å on both sides. Coordinates are in Å from the O, the vacant site, the H or the middle of two H.", "film's_making": "The film is modelled by 6 cubic and periodic cells of 154 atoms, with no surface and no hydrogen of their own. They're fully oxidised (Ga at +3, Sn at +4), so no cation dopes them, and they have no carriers. A learned potential cooled each from a melt, at 30 K/ps from 1,900 to 700 K, at no pressure. Its cations began mixed at random, and cells so small can't show whether they would separate. r²SCAN relaxed the cells to zero pressure, though a cube keeps a shear stress, mostly of 1 to 2 GPa, and aged them: it put a vacancy (neutral, and +2) or a proton at each O, or a hydride beside each metal atom, relaxed, undid that and relaxed again, and kept forms that were over 0.04 eV lower with no O–O or metal–metal bond. A wider search can still find lower ones. A sputtered or ALD film isn't made so, and its structure may differ.", "known_errors": "A random sample of defects was repeated, across some tens of amorphous oxides of In or Sn with various other cations. At the same structures, 55 r²SCAN barriers differed in VASP by 0.04 eV (root mean square; 5% of their mean). Against the RPA at the same structures, 227 barriers differed by 14% of their mean in r²SCAN, 8% in HSE06, 7% in DD-PBE0 and 18% in HISS (root mean squares). On average r²SCAN's were 7% lower, and HISS's 7% higher. The following tests are of the same methods in amorphous In–Ga–Zn oxides, and not in this film. At 34 sites r²SCAN's search was repeated with twice the effort and another seed. Of their 50 lowest barriers, 37 stayed within 0.05 eV. The rest moved by a median of 24%, and three several-fold, mostly as the defect began in another form. At the full cutoff and with opposite finite differences, 12 hops' r²SCAN prefactors moved by 0.08 of a decade (root mean square; 20%), but the harmonic approximation itself wasn't tested. Converged again in cells eight times as large, in r²SCAN at the lower cutoff, 61 barriers moved by 0.10 eV (root mean square; 12% of their mean), and most where the defect rearranges the film widely. Nine more had saddles whose filled level lay over r²SCAN's conduction edge or within 0.3 eV of it, and at least four of those ionised. Even with their electrons kept at the defect, the nine fell by 25% on average (17% in HSE06 at those structures), and two by over 75%. ", "lab_check": "Nothing that this method gives for defects in this film has been checked against measurements. Against six measured amorphous oxides with Sn or Mg, HSE06's gaps were on average 31% too narrow, and HISS's and DD-PBE0's 12 and 15% off (root mean squares). What follows is of the same method in oxides of In, Ga and Zn alone. We found no measurement of single hops in a film, or of H⁻'s, so only H⁺'s long-range diffusion was tested. For H⁺ in crystalline In₂O₃, HSE06's diffusivity at 450 °C was 6 times the measured one, within our bar of 30 times, but its activation energy was 44% (0.21 eV) too high, which misses our bar of 25%. In amorphous InGaZnO₄, HSE06's diffusivity (a geometric mean of eight cells) was off from four measured ones by a factor of 12 (from the logarithms' root mean square), within the bar of 30, being about 12 times too low at 100 °C and 19 times too high at 400. Its activation energy was 54% (0.44 eV) over the slope through those four, which misses the bar of 25%, and the other methods' were 46 to 68% over. The search was widened after the first comparison, in which HSE06 had a factor of 14 and 61%. The four are from one study, by way of a later paper's figure, of films rich in H whose ratio we took to be 1:1:1, and don't lie on one line: deuterium's slope up to 200 °C is 0.89 eV, and H's from 300 °C is 1.29. In crystalline ZnO, where we set no bar as measured slopes disagree, HSE06's diffusivity at 300 °C was about 85 times two measured ones, which traps may lower. Models of films' anneals and transistors' drift that were built on like calculations have missed their tests against measurements.", "cell": {"atoms": "Ga28 Sn28 O98", "side_Å": 12.39, "film's_density_g/cm³": 5.95}, "site": "cell 5, site 130, an O that was chosen at random, apart from its cell's others", "charges": [{"charge": "+1", "start": {"hydrogen_is": "a hydroxyl", "hydrogen": [{"nearest_O_Å": 0.967, "next_O_Å": 2.28, "between_those_O_Å": 2.93, "nearest_O's_metals": "Ga at 1.95 Å (4 O), Sn at 2.19 Å (6 O)", "Bader_charge_e": 0.61}]}, "search": "18 relaxations at neighbouring places, 37 NEBs and 22 saddles", "hops": [{"hop": "the proton moves to another O", "saddles_on_the_way": 1, "H_moves_Å": [1.08], "film's_change": {"furthest_move": "O by 0.82 Å", "move_over_0.5_Å": "1 O and 1 Ga", "bonds_broken": "1 Ga–O"}, "saddle": {"its_unstable_mode_moves_most": "H", "hydrogen": [{"nearest_O_Å": 1.179, "next_O_Å": 1.29, "between_those_O_Å": 2.47, "nearest_O's_metals": "Ga at 1.91 Å (4 O), Sn at 2.11 Å (6 O)", "Bader_charge_e": 0.64}], "atoms_within_3.5_Å_of_the_moving_H_xyz": "H 0.00 0.00 0.00; O 0.90 0.35 0.67; O -1.00 -0.30 -0.77; O 1.40 -1.03 -2.03; Sn -0.46 0.01 -2.68; Ga 2.54 -0.61 0.85; Sn 0.59 2.23 1.59; Sn -1.74 -2.23 -0.70; O 0.12 -2.91 -0.35; O -0.21 2.08 -2.11; O -2.87 0.86 0.71; O -1.04 2.94 0.61; O -2.49 -1.89 1.15; O -0.69 1.57 3.04", "imaginary_wavenumber_cm⁻¹": 760}, "end": {"hydrogen_is": "a hydroxyl", "hydrogen": [{"nearest_O_Å": 0.995, "next_O_Å": 1.78, "between_those_O_Å": 2.76, "nearest_O's_metals": "Sn at 2.04 Å (6 O), Sn at 2.12 Å (6 O)", "Bader_charge_e": 0.64}]}, "end_over_the_start_eV": {"r²SCAN": 0.1, "HSE06": 0.01, "DD-PBE0": 0.0, "HISS": -0.04, "HSE06, relaxed": 0.01}, "barrier_eV": {"r²SCAN": 0.31, "HSE06": 0.26, "DD-PBE0": 0.28, "HISS": 0.3, "HSE06, relaxed": 0.26}, "barrier's_range_across_methods": {"eV": 0.05, "percent_of_their_mean": 19}, "zero-point_change_eV": -0.1, "rates": {"100 °C": {"prefactor_THz": 34.0, "log10_of_the_rate_per_second": {"r²SCAN": 9.3, "HSE06": 10.0, "DD-PBE0": 9.8, "HISS": 9.4, "HSE06, relaxed": 10.0}, "range_in_decades": 0.7, "H's_rate_over_D's": 4.2}, "250 °C": {"prefactor_THz": 11.0, "log10_of_the_rate_per_second": {"r²SCAN": 10.0, "HSE06": 10.5, "DD-PBE0": 10.4, "HISS": 10.1, "HSE06, relaxed": 10.5}, "range_in_decades": 0.5, "H's_rate_over_D's": 2.9}, "400 °C": {"prefactor_THz": 5.7, "log10_of_the_rate_per_second": {"r²SCAN": 10.4, "HSE06": 10.8, "DD-PBE0": 10.7, "HISS": 10.5, "HSE06, relaxed": 10.8}, "range_in_decades": 0.4, "H's_rate_over_D's": 2.3}}}, {"hop": "the proton moves to another O", "saddles_on_the_way": 2, "H_moves_Å": [2.2], "film's_change": {"furthest_move": "O by 0.68 Å", "move_over_0.5_Å": "2 O", "bonds_broken": "1 Ga–O", "bonds_made": "1 Sn–O"}, "saddle": {"its_unstable_mode_moves_most": "H", "hydrogen": [{"nearest_O_Å": 1.197, "next_O_Å": 1.29, "between_those_O_Å": 2.36, "nearest_O's_metals": "Ga at 1.92 Å (5 O), Sn at 2.07 Å (6 O)", "Bader_charge_e": 0.6}], "atoms_within_3.5_Å_of_the_moving_H_xyz": "H 0.00 0.00 0.00; O -0.48 0.63 0.90; O 0.75 0.10 -1.04; Sn 0.45 2.06 -0.28; Ga 2.35 -0.83 -0.87; Ga -0.71 -0.26 2.59; O 2.47 -1.06 1.04; O 2.34 1.69 0.48; O -2.01 -1.34 1.78; O -1.31 2.71 -1.07; Ga -3.16 -0.58 0.52; O -3.11 0.65 -0.84; Sn 2.44 0.64 2.15; O 0.81 0.78 3.28; O -2.72 -2.11 -0.55", "imaginary_wavenumber_cm⁻¹": 1129}, "end": {"hydrogen_is": "a hydroxyl", "hydrogen": [{"nearest_O_Å": 0.976, "next_O_Å": 2.18, "between_those_O_Å": 2.7, "nearest_O's_metals": "Ga at 2.04 Å (5 O), Sn at 2.11 Å (6 O)", "Bader_charge_e": 0.59}]}, "end_over_the_start_eV": {"r²SCAN": 0.66, "HSE06": 0.6, "DD-PBE0": 0.6, "HISS": 0.57, "HSE06, relaxed": 0.59}, "barrier_eV": {"r²SCAN": 0.97, "HSE06": 0.93, "DD-PBE0": 0.94, "HISS": 0.99, "HSE06, relaxed": 0.92}, "barrier's_range_across_methods": {"eV": 0.06, "percent_of_their_mean": 7}, "zero-point_change_eV": -0.09, "rates": {"100 °C": {"prefactor_THz": 78.0, "log10_of_the_rate_per_second": {"r²SCAN": 0.8, "HSE06": 1.3, "DD-PBE0": 1.1, "HISS": 0.6, "HSE06, relaxed": 1.4}, "range_in_decades": 0.8, "H's_rate_over_D's": 5.2}, "250 °C": {"prefactor_THz": 21.0, "log10_of_the_rate_per_second": {"r²SCAN": 4.0, "HSE06": 4.4, "DD-PBE0": 4.2, "HISS": 3.8, "HSE06, relaxed": 4.4}, "range_in_decades": 0.6, "H's_rate_over_D's": 3.1}, "400 °C": {"prefactor_THz": 11.0, "log10_of_the_rate_per_second": {"r²SCAN": 5.8, "HSE06": 6.1, "DD-PBE0": 6.0, "HISS": 5.7, "HSE06, relaxed": 6.1}, "range_in_decades": 0.5, "H's_rate_over_D's": 2.5}}}, {"hop": "the proton moves to another O", "saddles_on_the_way": 1, "H_moves_Å": [3.05], "film's_change": {"furthest_move": "O by 0.33 Å"}, "saddle": {"its_unstable_mode_moves_most": "H", "hydrogen": [{"nearest_O_Å": 0.981, "next_O_Å": 2.1, "between_those_O_Å": 2.81, "nearest_O's_metals": "Ga at 1.96 Å (5 O), Sn at 2.07 Å (6 O), Sn at 2.46 Å (5 O)", "Bader_charge_e": 0.62}], "atoms_within_3.5_Å_of_the_moving_H_xyz": "H 0.00 0.00 0.00; O 0.08 0.41 -0.89; O 1.56 -0.45 1.34; O -1.26 -0.56 1.60; Ga -1.13 1.95 -0.87; Ga 1.10 1.28 1.80; Sn 0.31 -1.24 -2.11; O -0.38 2.21 1.05; O -1.12 -2.08 -0.97; Ga 0.18 -1.66 1.94; O 1.96 -1.81 -1.12; O -2.68 0.93 -1.00; O 2.82 1.13 -0.83; Sn 1.67 1.68 -2.27; Sn 3.23 -0.66 0.02; Sn -1.80 1.10 2.61; O -0.24 2.32 -2.49; O 0.51 -3.25 1.03; O 0.16 0.89 3.36", "imaginary_wavenumber_cm⁻¹": 295}, "end": {"hydrogen_is": "a hydroxyl", "hydrogen": [{"nearest_O_Å": 1.019, "next_O_Å": 1.54, "between_those_O_Å": 2.55, "nearest_O's_metals": "Ga at 1.99 Å (5 O), Sn at 2.07 Å (6 O), Sn at 2.29 Å (5 O)", "Bader_charge_e": 0.63}]}, "end_over_the_start_eV": {"r²SCAN": 1.06, "HSE06": 1.03, "DD-PBE0": 1.04, "HISS": 1.06, "HSE06, relaxed": 1.03}, "barrier_eV": {"r²SCAN": 1.24, "HSE06": 1.22, "DD-PBE0": 1.22, "HISS": 1.22, "HSE06, relaxed": 1.22}, "barrier's_range_across_methods": {"eV": 0.02, "percent_of_their_mean": 2}, "zero-point_change_eV": 0.01, "rates": {"100 °C": {"prefactor_THz": 2.1, "log10_of_the_rate_per_second": {"r²SCAN": -4.4, "HSE06": -4.2, "DD-PBE0": -4.2, "HISS": -4.2, "HSE06, relaxed": -4.2}, "range_in_decades": 0.3, "H's_rate_over_D's": 1.2}, "250 °C": {"prefactor_THz": 2.1, "log10_of_the_rate_per_second": {"r²SCAN": 0.4, "HSE06": 0.6, "DD-PBE0": 0.6, "HISS": 0.6, "HSE06, relaxed": 0.6}, "range_in_decades": 0.2, "H's_rate_over_D's": 1.2}, "400 °C": {"prefactor_THz": 2.1, "log10_of_the_rate_per_second": {"r²SCAN": 3.0, "HSE06": 3.2, "DD-PBE0": 3.2, "HISS": 3.2, "HSE06, relaxed": 3.2}, "range_in_decades": 0.1, "H's_rate_over_D's": 1.2}}}]}, {"charge": "−1", "start": {"hydrogen_is": "H on metal", "hydrogen": [{"nearest_O_Å": 1.966, "its_metals": "Sn at 1.68 Å (5 O)", "Bader_charge_e": -0.24}]}, "search": "22 relaxations at neighbouring places, 12 NEBs and 20 saddles", "ionising": "It can give electrons to the conduction band, as it becomes a hydroxyl. In r²SCAN the lowest such way found has its top 0.14 eV over the start. That is only an upper bound, and has no rate, since the band lies well over its true edge at this k-point. That way is lower than any hop that was found at this charge, so in r²SCAN it would probably ionise first.", "hops": [{"hop": "H moves among the metals", "saddles_on_the_way": 1, "H_moves_Å": [3.54], "film's_change": {"furthest_move": "O by 0.62 Å", "move_over_0.5_Å": "2 O", "bonds_made": "2 Sn–O"}, "saddle": {"its_unstable_mode_moves_most": "H", "hydrogen": [{"nearest_O_Å": 1.933, "its_metals": "Ga at 1.64 Å (4 O), Sn at 2.26 Å (6 O)", "Bader_charge_e": -0.4}], "atoms_within_3.5_Å_of_the_moving_H_xyz": "H 0.00 0.00 0.00; Ga -0.44 -1.50 0.49; O -0.69 0.90 -1.57; O 1.33 -1.67 -0.34; Sn 0.61 -0.67 -2.07; O -0.25 -0.72 2.16; O -2.26 -0.87 0.21; Ga -2.34 0.75 -0.69; Sn 1.46 0.70 2.17; O 2.11 1.68 0.29; O -2.02 1.74 0.86; O -0.12 1.76 2.66; Sn -1.92 0.59 2.56; O 2.41 0.27 -2.27; O -0.81 -3.25 0.17; O -1.00 -1.95 -2.55", "imaginary_wavenumber_cm⁻¹": 193}, "end": {"hydrogen_is": "H on metal", "hydrogen": [{"nearest_O_Å": 2.002, "its_metals": "Ga at 1.61 Å (4 O), Sn at 1.79 Å (6 O)", "Bader_charge_e": -0.45}]}, "end_over_the_start_eV": {"r²SCAN": 0.9, "HSE06": 1.0, "DD-PBE0": 1.03, "HISS": 1.14, "HSE06, relaxed": 1.01}, "barrier_eV": {"r²SCAN": 1.64, "HSE06": 1.8, "DD-PBE0": 1.84, "HISS": 2.03, "HSE06, relaxed": 1.8}, "barrier's_range_across_methods": {"eV": 0.38, "percent_of_their_mean": 21}, "zero-point_change_eV": -0.05, "rates": {"100 °C": {"prefactor_THz": 4.5, "log10_of_the_rate_per_second": {"r²SCAN": -9.5, "HSE06": -11.6, "DD-PBE0": -12.2, "HISS": -14.7, "HSE06, relaxed": -11.6}, "range_in_decades": 5.2, "H's_rate_over_D's": 1.1}, "250 °C": {"prefactor_THz": 3.4, "log10_of_the_rate_per_second": {"r²SCAN": -3.3, "HSE06": -4.8, "DD-PBE0": -5.2, "HISS": -7.0, "HSE06, relaxed": -4.8}, "range_in_decades": 3.7, "H's_rate_over_D's": 1.1}, "400 °C": {"prefactor_THz": 3.0, "log10_of_the_rate_per_second": {"r²SCAN": 0.2, "HSE06": -1.0, "DD-PBE0": -1.3, "HISS": -2.7, "HSE06, relaxed": -1.0}, "range_in_decades": 2.9, "H's_rate_over_D's": 1.1}}}]}], "note_on_the_runs": "A run of rough relaxations has up to four, with the time of all and the steps of the longest.", "run_times": ["rough r²SCAN relaxations of a search, in our DFT code, 11 runs (155 atoms): 123 to 1,059 s each on 4 vCPUs (AMD EPYC, Intel Xeon).", "rough r²SCAN bands, with their saddles and descents, in our DFT code, 49 runs (155 atoms): 248 to 7,075 s each on 4 vCPUs (AMD EPYC, Intel Xeon).", "r²SCAN saddle search and single point, in our DFT code, 5 runs (155 atoms): 201 to 714 s each on 8 vCPUs (AMD EPYC, Intel Xeon).", "single points in HSE06, DD-PBE0, HISS, with the search for lower states, in our DFT code, 8 runs (155 atoms): 689 to 1,188 s each on 16 vCPUs (AMD EPYC, Intel Xeon).", "HSE06 saddle search and single point, in our DFT code, 4 runs (155 atoms): 613 to 1,545 s each on 16 vCPUs (AMD EPYC, Intel Xeon).", "r²SCAN relaxation and single point, in our DFT code, 4 runs (155 atoms): 148 to 615 s each on 8 vCPUs (AMD EPYC, Intel Xeon).", "HSE06 relaxation and single point, in our DFT code, 4 runs (155 atoms): 354 to 758 s each on 16 vCPUs (AMD EPYC).", "the whole cell's rough r²SCAN force constants, by finite differences, in our DFT code, 6 runs (155 atoms): 141 to 165 s each on one H100."]}